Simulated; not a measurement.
{"formula": "PdSO4", "space_group": "C2/c", "property": "point defect", "of": {"defect": "Cl on O's site", "site": ["O", "8f", 0.0135, 0.2173, 0.0932]}, "method": {"name": "HSE06 supercell at one k-point, with the atoms held where r²SCAN left them after a search in PBEsol, and corrected for its size", "program": "VASP 6.6.1, with our DFT code for the band gap and the permittivities, and pydefect 0.10.1 for the correction", "known_error": "Twenty donors' levels were 0.13 eV from measured ones on average, but the eight deeper than 0.1 eV were 0.3 off and the worst 1.2."}, "notes": ["Charges from +1 to −1 were calculated, in a supercell of 48 atoms whose images lie 9.6 Å apart. There, at one mean-value k-point, away from Γ, VASP relaxed twelve defect structures with PBEsol, and then, with r²SCAN, the best at each charge that the defect held. A relaxation stops, often at its first step in the second functional, once it is predicted to gain under 4 meV more in the first or 8 meV in the second, and that gain is counted. One that runs out of steps may have up to 50 meV left. The size correction (after Kumagai and Oba) uses a static permittivity of 5.1 to 6.4 by axis. Of two sites it is on the one that is lowest at a charge of +1, by 0.07 eV in PBEsol. Its other charges were started only there, and on another site its levels may differ.", "Only the nearest neighbours are listed, so longer bonds may be left out.", "In such a compound of Pd, HSE06's gap may be too wide as well as too narrow, and the levels' depths err with it.", "The remaining notes are on the crystal's structure and ground state.", "In our tests on compounds of Rh, Ir, Pd, Pt or Au with oxygen or a halogen, the gap in r²SCAN was typically 30 to 50% narrower than HSE06's, which may itself be too wide."], "caution": "The crystal's structure or ground state is in some doubt; see the notes after the results.", "values": {"host_band_gap_eV": 3.15, "stable_charges": [1, 0, -1], "transition_levels": [{"charges": "+1/0", "above_valence_band_eV": 1.86, "below_conduction_band_eV": 1.3}, {"charges": "0/-1", "above_valence_band_eV": 2.16, "below_conduction_band_eV": 0.99}]}, "structure": {"cell": {"a": 7.471, "b": 6.02, "c": 7.691, "beta": 99.67}, "sites": [["Pd", "4c", 0.25, 0.25, 0], ["S", "4e", 0, 0.0779, 0.25], ["O", "8f", 0.0135, 0.2173, 0.0932], ["O", "8f", 0.1682, 0.0577, 0.7856]], "relaxed_in": "r²SCAN", "starting_structure": "a calculated one from the Materials Project"}, "ground_state": {"method": "r²SCAN", "program": "our DFT code", "energy_above_hull_meV_per_atom": 9, "magnetic_order": "none"}, "notes_on_the_results": {"notes": ["VASP then ran HSE06 on three of the defect's structures and on the perfect cell, with the atoms held. Those are the states that were stable in r²SCAN or might become so, and the hybrid hasn't tested any other charge. The valence-band top is the perfect cell's highest level, moved by r²SCAN's step from its k-point to the true top, and the gap of 3.2 eV is HSE06's by our DFT code.", "As the Fermi level rises through the gap, the defect's charge goes from +1 to 0, then −1. (+1/0) lies 1.86 eV above the valence-band top and 1.30 eV below the conduction-band bottom. (0/−1) lies 2.16 eV above the valence-band top and 0.99 eV below the conduction-band bottom.", "Counting from the valence-band top, the study from r²SCAN's energies, in the same gap, has (+1/0) at 1.59 eV; (0/−1) at 2.09 eV.", "At a charge of +1, it has 1 S at 2.10 Å and 1 Pd at 2.26 Å, where O had 1 S at 1.49 Å and 1 Pd at 2.03 Å, and lies 0.6 Å off the site. At a charge of 0, with one unpaired electron and 56% of the atoms' spin on one S and one Cl, it has 1 Pd at 2.23 Å and 1 S at 2.52 Å, where O had 1 S at 1.49 Å and 1 Pd at 2.03 Å, and lies 1.0 Å off the site. At a charge of −1, it has 1 Pd at 2.23 Å, where O had 1 S at 1.49 Å and 1 Pd at 2.03 Å (of which 1 S is now 2.81 Å away), and lies 1.3 Å off the site.", "The remaining notes are on the crystal's structure and ground state.", "The crystal lies 9 meV per atom above another structure of this formula, one from OQMD in space group P4_2/m."]}, "run_times": {"this_property": ["Our DFT code, r²SCAN single point (12 atoms, 63 k-points): 6 s on 4 vCPUs (Intel Xeon Platinum 8488C).", "Our DFT code, HSE06 single point (12 atoms, 108 k-points): 41 s on 16 vCPUs (Intel Xeon).", "Our DFT code, r²SCAN single point with band energies (12 atoms, 108 k-points, bands at 4 k-points): 6 s on 4 vCPUs (AMD EPYC 9R45).", "Our DFT code, r²SCAN DFPT Γ-point phonons, permittivity and Born charges with their ground state (12 atoms, 147 k-points, further k-points of its own for the field's response): 6.8 min on 4 vCPUs (AMD EPYC 7R43).", "pydefect, finite-size charge corrections, 13 runs: 2 to 3 s each on 4 vCPUs (AMD EPYC), summing to 27 s.", "Its runs, timed or not, include those on the perfect crystal, and the semilocal search for the defect's structures."]}}